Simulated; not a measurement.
{"material": "amorphous Si₂N₂O", "defect": "interstitial H", "method": "These results are calculated by density functional theory, in the hybrid HSE06 unless a key names another functional. The film is modelled by 6 periodic cells, with no surface, which were chosen from 32 for a low energy, a wide gap and few dangling bonds. First the learned potential PET-MAD-S 1.6 quenched 1 from the melt at about 60 K/ps, with springs to keep hot anions from pairing; learned NEP potentials quenched 5 from the melt at about 4 K/ps and a chosen density, with springs against gas molecules, and the learned PET-MAD-S 1.6 annealed those. r²SCAN then aged each by keeping whichever of over 100 local disturbances lowered it, and r²SCAN+rVV10 relaxed it to zero stress. Plain r²SCAN then relaxed its atoms once more. Each site is a random hollow of a cell. The film only relaxes about the defect, and isn't melted or annealed with it, so an impurity that was there during growth may be bonded otherwise. The search can move the defect by a bond or more, and to another place at each charge. Our plane-wave PAW DFT code relaxed each charge at fixed volume and spin, first in r²SCAN (500 eV) from distorted starts and from the neighbouring charges' structures, and then in HSE06 (450 eV) from the best of those, at the k-point (¼, ¼, ¼), with Γ too for the band edges. Spin–orbit coupling and zero-point motion are left out. Charged cells have Kumagai and Oba's correction, and vertical levels that of Gake et al., both in our own code, with the film's dielectric constants from perturbation theory in r²SCAN, at Γ in one to three of its cells. A carrier that is trapped away from the defect gets a point charge of its own, even in a neutral cell. Where such a neutral has one pair and no spin, the defect's point charge is shifted by the dipole of the ions' moves. With a distant carrier the correction is rough, and can be off by more than the error stated below.", "known_error": "In our tests, mostly on vacancies, H and main-group guests in oxides and nitrides, a site's thermodynamic level in HSE06 moved by 0.05 eV in VASP at the same structures (root mean square), by 0.2 in a cell four times as large, and by 0.2 with 60% more starts, which moved a mean of six sites by 0.1. Most hardly moved, and a few by 1 eV or more. Those starts moved HSE06's vertical levels by 0.4 eV, and formation energies in both HSE06 and r²SCAN by 0.2, apart from two sites in Si₃N₄. Where we compared them, HSE06's gaps of such cells lay from about 1.5 eV under measured ones (SiO₂ and AlN) to about 1 over (Nb₂O₅), so whether a level near an edge is in a real film's gap isn't settled.", "check_against_measurements": "We found no measured level of an identified defect in an amorphous nitride. In HSE06, eleven vertical levels in amorphous oxides were 0.9 eV from measured absorption, photoemission and detrapping energies (root mean square), which misses our bar of 0.6, though an absorption also has the attraction that these leave out. The error in a change was 1.2 eV, against 2.1 for predicting none. HSE06's thermodynamic levels in two silicate glasses failed against redox potentials in melts: under 80% of pairs were in order, and changes were worse than predicting none. A melt compensates each charge and these cells don't, and the errors follow the defect's charge, by about 1 eV for each unit.", "definitions": "A level is the Fermi level at which two relaxed charges are equal in energy, whatever barrier lies between them. A vertical level keeps the atoms of its first charge, and has no attraction between electron and hole. Each method's edges are its own highest filled and lowest empty levels of the same cell with nothing added. They can be tail states, and they and the film's own traps can lie on the miscoordinated atoms that a fast quench leaves. U is the level at which a charge gains an electron less that at which it loses one. It is given only at sites where every carrier is on or beside the defect, so its mean needn't be the difference of the mean levels. A carrier counts as spread if under about half of it lies in a sphere of 15 atoms' volume. So small a cell can't hold a shallow, hydrogen-like state. A state with no unpaired electron is spin-restricted. Each method has its own state of each charge, which is the lowest that it found before any correction, except that one with a spread carrier has to be 0.7 eV lower to count, and one with a carrier trapped elsewhere 0.5 eV. Charges that weren't tried can be lower, as the film itself can trap further carriers. A bond is any contact within 0.45 Å of the covalent radii's sum that no third atom bridges at over 80°. But two cations, or two anions, that have two N or O neighbours in common count as bonded only if they share a filled orbital near the gap. Formation energies have the Fermi level at the method's own valence edge, and exchange atoms with H₂ molecules. They leave out what the glass itself gained, where undoing the defect shows a gain. An atom's spin or share is that in its Voronoi cell. Where a state lists contacts between the film's cations, two that have an N or O neighbour in common appear only if they share a filled orbital near the gap. A real bond can be missing from that list.", "charges_tried": ["+1", "0", "−1"], "site": "6 of 12", "place_angstrom": [3.79, 10.71, 9.04], "the_host_cells_atoms_by_number_of_bonds_in_r2scan": {"N": {"3": 44}, "O": {"2": 20, "3": 2}, "Si": {"4": 42, "5": 2}}, "structure_before_relaxing_made_from_the_r2scan_host": {"lattice_angstrom": [[10.602, 0.083, -0.054], [0.084, 11.062, -0.032], [-0.054, -0.032, 10.816]], "positions_angstrom": {"N1": [1.18, 4.73, 6.43], "N2": [1.58, 5.72, 3.87], "N3": [7.95, 3.45, 2.6], "N4": [6.39, 2.63, 0.89], "N5": [0.71, 10.54, 4.69], "N6": [7.68, 6.04, 6.36], "N7": [5.09, 1.87, 3.32], "N8": [0.5, 0.35, 10.41], "N9": [1.75, 10.67, 7.6], "N10": [3.73, 3.99, 5.15], "N11": [10.57, 3.55, 3.62], "N12": [10.17, 7.51, 6.52], "N13": [0.47, 1.92, 6.33], "N14": [1.13, 6.64, 10.46], "N15": [5.77, 1.3, 9.47], "N16": [9.42, 2.08, 1.14], "N17": [5.32, 9.5, 9.59], "N18": [10.58, 5.58, 1.64], "N19": [3.13, 9.51, 5.32], "N20": [6.38, 7.42, 2.72], "N21": [7.07, 0.59, 7.64], "N22": [2.62, 10.17, 10.61], "N23": [6.09, 7.38, 8.45], "N24": [8.04, 8.15, 4.47], "N25": [5.72, 9.97, 3.44], "N26": [0.22, 8.9, 9.09], "N27": [7.38, 8.5, 0.16], "N28": [8.34, 10.9, 10.56], "N29": [8.08, 9.09, 7.98], "N30": [3.73, 8.57, 7.42], "N31": [8.54, 4.3, 10.58], "N32": [3.04, 10.73, 2.77], "N33": [9.77, 10.49, 6.89], "N34": [2.86, 6.34, 1.61], "N35": [1.71, 4.02, 0.22], "N36": [4.87, 0.29, 1.04], "N37": [4.46, 8.61, 1.33], "N38": [9.27, 6.07, 4.09], "N39": [8.59, 10.11, 2.65], "N40": [3.58, 7.42, 9.87], "N41": [3.68, 2.65, 10.72], "N42": [8.71, 1.93, 9.42], "N43": [9.44, 1.37, 3.97], "N44": [8.12, 6.32, 1.61], "O45": [0.46, 10.69, 2.09], "O46": [4.87, 2.58, 7.28], "O47": [5.35, 7.4, 5.78], "O48": [2.03, 2.79, 8.4], "O49": [5.41, 4.29, 3.02], "O50": [7.57, 10.56, 5.29], "O51": [3.0, 5.02, 9.05], "O52": [4.33, 0.14, 7.2], "O53": [5.16, 5.25, 7.16], "O54": [7.67, 3.92, 7.96], "O55": [6.46, 3.69, 5.6], "O56": [5.51, 6.3, 0.45], "O57": [1.63, 7.01, 8.02], "O58": [2.65, 6.65, 5.86], "O59": [9.03, 3.58, 5.77], "O60": [1.61, 8.43, 3.27], "O61": [1.81, 1.58, 1.53], "O62": [2.93, 3.52, 2.62], "O63": [3.9, 7.56, 3.81], "O64": [10.26, 3.92, 8.35], "O65": [10.0, 8.79, 0.72], "O66": [9.3, 6.73, 10.06], "Si67": [0.99, 6.46, 6.71], "Si68": [0.83, 3.27, 7.41], "Si69": [1.46, 5.56, 0.87], "Si70": [4.6, 0.22, 2.77], "Si71": [0.49, 0.11, 6.39], "Si72": [4.19, 3.35, 3.59], "Si73": [10.58, 5.25, 3.33], "Si74": [7.97, 6.9, 3.22], "Si75": [5.02, 3.87, 6.34], "Si76": [5.09, 8.48, 2.91], "Si77": [1.33, 10.3, 9.33], "Si78": [4.08, 7.1, 0.64], "Si79": [2.56, 2.9, 1.18], "Si80": [10.09, 2.6, 5.0], "Si81": [8.82, 3.58, 9.04], "Si82": [7.42, 0.81, 9.34], "Si83": [8.55, 9.61, 0.88], "Si84": [2.66, 3.58, 9.68], "Si85": [7.76, 4.31, 6.38], "Si86": [2.15, 9.88, 3.95], "Si87": [10.47, 7.86, 10.28], "Si88": [4.6, 8.18, 8.77], "Si89": [8.03, 3.11, 0.84], "Si90": [3.24, 10.12, 6.94], "Si91": [9.8, 8.94, 7.67], "Si92": [5.43, 1.14, 7.81], "Si93": [4.38, 9.95, 0.17], "Si94": [2.38, 5.04, 5.22], "Si95": [8.05, 10.49, 6.83], "Si96": [1.72, 11.09, 1.07], "Si97": [9.41, 2.57, 2.75], "Si98": [3.81, 7.97, 5.78], "Si99": [6.9, 8.67, 9.28], "Si100": [6.31, 2.99, 2.57], "Si101": [2.34, 6.48, 9.31], "Si102": [8.84, 7.02, 5.48], "Si103": [10.1, 10.91, 3.35], "Si104": [6.14, 6.57, 6.96], "Si105": [2.43, 7.05, 3.11], "Si106": [5.16, 1.74, 0.12], "Si107": [7.42, 9.69, 3.92], "Si108": [9.22, 5.72, 0.52], "Si109": [6.75, 7.16, 1.07], "Si110": [9.57, 1.02, 10.62], "H111": [3.79, 10.71, 9.04]}}, "gap_in_hse06_ev": 4.62, "gap_in_r2scan_ev": 3.67, "levels": [{"charges": "+1/0", "above_valence_edge_in_hse06_ev": 3.23, "below_conduction_edge_in_hse06_ev": 1.39, "above_valence_edge_in_r2scan_ev": 2.49, "notes_on_hse06": ["Here a carrier lies mainly on the film's atoms beyond the defect's first neighbours at charge 0, in a trap that the film has anyway or that the defect made."]}, {"charges": "0/−1", "above_valence_edge_in_hse06_ev": null, "below_conduction_edge_in_hse06_ev": null, "above_valence_edge_in_r2scan_ev": 2.94, "notes_on_hse06": ["Here there is no value, as our model of point charges can't reliably place the carriers of charge −1."]}], "states_in_hse06": [{"charge": "+1", "unpaired_electrons": 0, "carriers": "on or beside the defect", "lowest_of_the_charges_tried_at_fermi_levels": "unknown, as one charge has no reliable energy", "formation_energy_in_hse06_ev": -3.04, "formation_energy_in_r2scan_ev": -2.33, "correction_included_in_hse06_ev": 0.17, "bonds_of_the_added_H": "N at 1.00 Å", "unpaired_electrons_tried_in_either_method": [0], "starts": {"HSE06": 1, "r²SCAN": 24}, "largest_force_ev_per_angstrom": 0.019, "relaxed_positions_of_atoms_that_moved_over_0.15_angstrom": {"N3": [8.11, 3.66, 2.28], "N8": [0.35, 0.74, 9.72], "N14": [0.84, 6.52, 10.38], "N15": [5.69, 1.15, 9.47], "N17": [4.79, 9.62, 9.69], "N18": [10.49, 5.36, 1.79], "N20": [6.41, 7.59, 2.71], "N22": [2.29, 10.24, 10.85], "N27": [7.26, 8.55, 0.05], "N29": [8.17, 8.97, 7.77], "N32": [3.0, 10.79, 2.9], "N34": [2.65, 6.36, 1.57], "N36": [4.69, 0.31, 1.09], "N37": [4.27, 8.61, 1.43], "N42": [8.4, 2.08, 9.65], "N44": [8.12, 6.48, 1.6], "O56": [5.43, 6.35, 0.56], "O65": [9.87, 8.7, 0.65], "O66": [8.96, 7.19, 9.41], "Si69": [1.25, 5.51, 0.85], "Si73": [10.6, 5.22, 3.48], "Si77": [1.24, 10.43, 9.33], "Si87": [10.3, 7.87, 10.13], "Si89": [8.07, 2.84, 0.49], "Si93": [4.03, 9.96, 0.33], "Si96": [1.88, 11.06, 1.53], "Si99": [7.58, 8.07, 9.15], "Si100": [6.39, 3.07, 2.45], "Si108": [8.89, 5.08, 1.26], "H111": [5.45, 10.34, 9.46]}}, {"charge": "0", "unpaired_electrons": 1, "carriers": "some trapped elsewhere in the film", "lowest_of_the_charges_tried_at_fermi_levels": "unknown, as one charge has no reliable energy", "formation_energy_in_hse06_ev": 0.19, "formation_energy_in_r2scan_ev": 0.16, "correction_included_in_hse06_ev": 0.09, "bonds_of_the_added_H": "N at 1.00 Å", "atoms_with_most_spin": [{"atom": "Si100", "spin": 0.59, "from_the_added_atom_angstrom": 5.4, "bonds": "O at 1.67, N at 1.76, N at 1.99, N at 2.06 Å"}], "other_minima": [{"uncorrected_energy_over_this_in_hse06_ev": 0.34, "unpaired_electrons": 1}, {"uncorrected_energy_over_this_in_hse06_ev": 0.9, "unpaired_electrons": 1, "carriers": "on or beside the defect"}], "unpaired_electrons_tried_in_either_method": [1], "starts": {"HSE06": 3, "r²SCAN": 31}, "largest_force_ev_per_angstrom": 0.024, "relaxed_positions_of_atoms_that_moved_over_0.15_angstrom": {"N3": [8.25, 3.79, 2.21], "N4": [6.46, 2.45, 0.97], "N7": [4.95, 1.79, 3.39], "N8": [0.34, 0.75, 9.73], "N14": [0.85, 6.54, 10.37], "N15": [5.68, 1.17, 9.51], "N17": [4.78, 9.64, 9.68], "N18": [10.54, 5.43, 1.78], "N22": [2.28, 10.23, 10.83], "N27": [7.25, 8.57, 0.03], "N29": [8.17, 8.99, 7.76], "N34": [2.68, 6.36, 1.55], "N36": [4.66, 0.29, 1.1], "N37": [4.29, 8.6, 1.4], "N42": [8.39, 2.11, 9.66], "N44": [8.19, 6.55, 1.56], "O49": [5.56, 4.16, 3.03], "O65": [9.88, 8.73, 0.63], "O66": [8.97, 7.21, 9.39], "Si69": [1.28, 5.52, 0.84], "Si77": [1.23, 10.44, 9.32], "Si86": [2.07, 9.8, 4.05], "Si87": [10.3, 7.88, 10.12], "Si89": [8.07, 2.91, 0.56], "Si91": [9.91, 8.96, 7.56], "Si93": [4.03, 9.96, 0.32], "Si96": [1.87, 11.05, 1.51], "Si97": [9.51, 2.65, 2.64], "Si99": [7.58, 8.08, 9.13], "Si100": [6.5, 2.82, 2.69], "Si108": [8.94, 5.12, 1.24], "H111": [5.45, 10.35, 9.47]}}, {"charge": "−1", "unpaired_electrons": 0, "carriers": "some trapped elsewhere in the film", "lowest_of_the_charges_tried_at_fermi_levels": "unknown, as one charge has no reliable energy", "formation_energy_in_r2scan_ev": 3.1, "bonds_of_the_added_H": "N at 1.00 Å", "shortest_new_or_shortened_unbridged_contacts_between_the_films_cations": ["Si87–Si108 at 2.32 Å"], "trapped_pairs": [{"what": "a pair of electrons", "mainly_on": [{"atom": "Si108", "share": 0.29, "from_the_added_atom_angstrom": 6.0, "bonds": "N at 1.68, N at 1.75, N at 1.78, Si at 2.32 Å"}, {"atom": "Si87", "share": 0.16, "from_the_added_atom_angstrom": 5.3, "bonds": "O at 1.70, O at 1.74, N at 1.76, N at 1.88, Si at 2.32 Å"}]}], "other_minima": [{"uncorrected_energy_over_this_in_hse06_ev": 0.56, "unpaired_electrons": 0, "carriers": "on or beside the defect"}], "unpaired_electrons_tried_in_either_method": [0], "starts": {"HSE06": 2, "r²SCAN": 20}, "largest_force_ev_per_angstrom": 0.025, "relaxed_positions_of_atoms_that_moved_over_0.15_angstrom": {"N8": [0.34, 0.42, 10.26], "N14": [1.02, 6.49, 10.34], "N17": [4.88, 9.64, 9.75], "N19": [3.04, 9.4, 5.44], "N22": [2.36, 10.16, 10.72], "N27": [7.35, 8.45, 0.01], "N29": [8.08, 9.04, 7.72], "N32": [3.16, 10.81, 3.09], "N37": [4.31, 8.64, 1.43], "N42": [8.56, 2.05, 9.48], "O65": [9.9, 8.81, 0.57], "O66": [8.99, 7.23, 9.01], "Si77": [1.2, 10.22, 9.32], "Si87": [10.18, 7.59, 10.22], "Si93": [4.08, 10.01, 0.37], "Si96": [1.39, 11.19, 0.87], "Si99": [7.57, 8.06, 9.07], "Si108": [9.32, 5.87, 0.61], "H111": [5.62, 10.29, 9.57]}}]}